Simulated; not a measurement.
{"formula": "MgIn2Te4", "space_group": "P-42m", "property": "second-order optical susceptibility", "method": {"name": "r²SCAN perturbation theory to third order, for the electrons at low frequency with the ions held, on the structure from r²SCAN+rVV10", "program": "The DFT code, with our own scripts for the figures over directions", "known_error": "In our tests on CdTe, ZnGeP₂, GaAs and ZnO, whose gaps in r²SCAN are under 1.5 eV, the largest entries were 1.2, 1.2, 1.35 and 3.2 times those measured with infrared light (ZnO's by Zu et al., arXiv:2304.14532), and a smaller entry was far rougher."}, "notes": ["The response has local fields but no excitons, and keeps r²SCAN's own gap, which is about 1.3 eV on its k-mesh, though a mesh can miss the band edges.", "d is half of χ⁽²⁾, in Voigt's notation with x, y and z along a, b and c. Symmetry, and Kleinman's at low frequency, gives the entries that aren't listed, and all change sign in the inverted crystal.", "A powder's d is Kurtz and Perry's root mean square over orientations, which ignores phase matching. The largest d is a size, without its sign.", "A direction in square brackets is a lattice vector's.", "The values leave out spin–orbit coupling.", "The remaining notes are on the crystal's structure and ground state.", "The gap in r²SCAN+rVV10 is typically 20 to 30% too narrow, by our tests.", "With spin–orbit coupling a gap in r²SCAN+rVV10 is usually too narrow, so it needn't be nearer the real one than the gap without."], "values": {"powder_d_pm_per_V": 58.9, "largest_d_with_pump_and_harmonic_polarised_alike_pm_per_V": 80.5, "light_polarised_for_that_d": "along [111]", "d_pm_per_V": {"d14": 69.7}, "refractive_indices_for_light_polarised": {"across c": 2.787, "along c": 2.74}, "miller_ratio_pm_per_V": 0.198}, "structure": {"cell": {"a": 6.244, "c": 6.311}, "sites": [["Mg", "1a", 0, 0, 0], ["In", "2f", 0.5, 0, 0.5], ["Te", "4n", 0.2717, 0.2717, 0.2261]], "relaxed_in": "r²SCAN+rVV10", "starting_structure": "a calculated one from the Alexandria database"}, "ground_state": {"method": "r²SCAN+rVV10", "program": "dft", "energy_above_hull_meV_per_atom": 0, "magnetic_order": "none"}, "notes_on_the_results": {"notes": ["Miller's ratio is the powder's d over the cube of the mean linear susceptibility. The run bounds its own numerical error at 0.10 pm/V in an entry of d."]}, "run_times": {"this_property": ["r²SCAN DFPT Raman tensors and χ⁽²⁾ with their ground state (7 atoms, 4×4×4 k-mesh, 8×8×8 k-mesh for the density and further k-points of its own for the field's response): 5.8 min on 16 vCPUs (Intel Xeon)."]}}